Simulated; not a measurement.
{"formula": "Sr3Sn5", "space_group": "Cmcm", "property": "Bader charges", "method": {"name": "r²SCAN, with Bader's analysis of the density", "program": "our DFT code", "known_error": "In our tests on over 100 crystals, our DFT code's and VASP's mean charges of an element differed by 0.01 e in the median, and by about 0.3 e at most, in perchlorates, where our DFT code's match a calculation with all the electrons."}, "notes": ["Sites are numbered by element in the order of the structure's list, and are given only where an element's atoms differ by 0.05 e or more.", "A Bader charge is not an oxidation state: in a salt it's usually smaller, and in an alloy it also counts how the atoms share the space.", "Our own script averages the atoms' charges, and gives any maximum of the density on a bond between two like atoms of a non-metal or metalloid to those atoms.", "Electrons between the atoms, as in an electride, count as an atom's unless the density has a maximum there.", "The values leave out spin–orbit coupling."], "structure": {"cell": {"a": 10.739, "b": 8.663, "c": 10.928}, "sites": [["Sr", "4c", 0, 0.1513, 0.25], ["Sr", "8e", 0.2981, 0, 0], ["Sn", "4c", 0, 0.5479, 0.25], ["Sn", "8f", 0, 0.1863, 0.5541], ["Sn", "8g", 0.1976, 0.7924, 0.25]], "relaxed_in": "r²SCAN", "starting_structure": "a measured one from the Crystallography Open Database"}, "values": {"mean_charges_e": {"Sr": 1.35, "Sn": -0.81}, "charges_of_unlike_sites_e": {"Sn1": -0.69, "Sn2": -0.82, "Sn3": -0.85}, "mean_basin_volumes_Å3": {"Sr": 21.4, "Sn": 38.0}}, "ground_state": {"method": "r²SCAN", "program": "our DFT code", "energy_above_hull_meV_per_atom": 22, "magnetic_order": "none"}, "run_times": {"this_property": ["Our DFT code, r²SCAN single point with Bader charges (16 atoms, 192 k-points): 18 s on 16 vCPUs (AMD EPYC)."]}}